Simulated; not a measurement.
{"formula": "Cu2SnP", "space_group": "Pmmn", "property": "relaxed structure and formation energy", "method": {"name": "r²SCAN", "program": "dft", "known_error": "On compounds other than oxides and halides in our tests, it missed measured formation enthalpies by 0.06 eV per atom and volumes by 1.6% on average. Its competing phases and elements may have used any of our builds. Put on one zero, their energies agreed within 0.13 meV per atom in nine of ten, but about one magnetic run in fifty ended in another state."}, "notes": ["A learned potential took the relaxation's first steps, and DFT finished it. No distortion of lower symmetry was looked for, except any that an order of spins or orbitals brings, so the crystal may be unstable against one.", "The values with spin–orbit coupling rest on a further run, with no atom moved. All the others leave it out.", "The hull is built from a list of measured and predicted phases of these elements, in the same method. Most of those were relaxed by a learned potential and then loosely by DFT, which in a few left the potential's cell as it was.", "In our tests the cohesive energies of 22 transition metals missed by 0.4 eV per atom on average, and a compound carries its elements' errors in proportion.", "The states at the Fermi level are averaged over about 0.1 eV.", "The formation energy is relative to fcc Cu, grey Sn and black P (measured enthalpies usually start from red P or else from white P, which lies higher).", "Our list of phases has no other structure of this formula, so none was compared.", "r²SCAN puts grey tin, the reference for Sn, about 0.1 eV per atom too far below white tin, the metal (against the real difference in Mehl et al., arXiv:2010.07168). So a metal's formation energy can be about 0.1 eV too high for each Sn atom, as our fit to measured intermetallics also finds, with a wide scatter. That changes its energy above the hull only where elemental Sn is a competing phase."], "structure": {"origin_choice": 2, "cell": {"a": 3.897, "b": 4.98, "c": 6.723}, "sites": [["Cu", "4e", 0.25, 0.0033, 0.2003], ["Sn", "2a", 0.25, 0.25, 0.5843], ["P", "2b", 0.25, 0.75, 0.8995]], "relaxed_in": "r²SCAN", "before_relaxation": {"source": "a calculated one from the Alexandria database", "space_group": "Pmmn", "origin_choice": 2, "cell": {"a": 3.889, "b": 5.068, "c": 6.849}, "sites": [["Cu", "4e", 0.25, 0.0015, 0.193], ["Sn", "2a", 0.25, 0.25, 0.5796], ["P", "2b", 0.25, 0.75, 0.8974]]}}, "values": {"formation_energy_eV_per_atom": 0.017, "energy_above_hull_meV_per_atom": 110, "cohesive_energy_eV_per_atom": 3.59, "band_gap_eV": 0.0, "states_at_fermi_level_per_eV_per_atom": 0.42, "unenhanced_sommerfeld_coefficient_mJ_per_K2_per_mol_of_atoms": 0.99, "density_g_per_cm3": 7.05, "volume_Å3_per_atom": 16.31, "magnetic_order": "none", "formation_energy_with_spin_orbit_eV_per_atom": 0.019, "band_gap_with_spin_orbit_eV": 0.0, "states_at_fermi_level_with_spin_orbit_per_eV_per_atom": 0.42, "dimensions_of_bonding": 3, "is_polar": false, "nearest_neighbours_Å": {"Cu–P": 2.38, "Cu–Sn": 2.74}, "neighbours": {"Cu": "3 P (1 at 2.38 and 2 at 2.40 Å), 2 Cu at 2.46 and 2.52 Å and 3 Sn (2 at 2.74 and 1 at 2.86 Å)", "Sn": "6 Cu (4 at 2.74 and 2 at 2.86 Å), 2 P at 3.27 Å and 4 Sn at 3.36 Å [2 more P at 3.79 Å]", "P": "6 Cu (2 at 2.38 and 4 at 2.40 Å) and 2 Sn at 3.27 Å"}, "lowest_mixture_of_other_formulas": [{"formula": "Cu2P", "space_group": "Fm-3m", "share_of_atoms": 0.75, "formation_energy_eV_per_atom": -0.123, "structure_is_from": "Alexandria"}, {"formula": "Sn", "share_of_atoms": 0.25}], "energy_above_that_mixture_meV_per_atom": 110}, "notes_on_the_results": {"notes": ["Through its 3 P, Cu shares edges with 3 Cu, and corners with 9 Cu (Cu–P–Cu 64 to 148°). That count leaves out Sn.", "No lower state came from starting with parallel or opposed spins."]}, "run_times": {"relaxation_and_ground_state": ["The learned potential PET-MAD, first guess at the structure, which DFT may not use (8 atoms): 10 s on 4 vCPUs (AMD EPYC).", "r²SCAN single point, 8 runs (8 atoms): from 7 s (72 k-points, spin-polarised) to 17 s (240 k-points, spin-polarised, light settings) on 4 vCPUs (AMD EPYC), summing to 93 s.", "r²SCAN single point, 4 runs (16 atoms, spin-polarised, light settings): from 11 s (120 k-points) to 14 s (144 k-points) on 16 vCPUs (AMD EPYC), summing to 48 s.", "r²SCAN relaxation, 2 runs (8 atoms, 5 steps): 10 s (280 k-points) and 13 s (630 k-points) on 16 vCPUs (AMD EPYC).", "r²SCAN single point with band energies (8 atoms, 336 k-points, bands at 290 k-points): 9 s on 16 vCPUs (AMD EPYC).", "r²SCAN single point with density of states (8 atoms, 192 k-points, 1,536-point k-mesh for the density of states): 8 s on 16 vCPUs (AMD EPYC).", "r²SCAN+SOC single point with density of states (8 atoms, 192 k-points, 1,536-point k-mesh for the density of states): 27 s on 16 vCPUs (AMD EPYC).", "Together these used 38 vCPU-minutes."]}}